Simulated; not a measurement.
{"formula": "HfSiO4", "space_group": "I4_1/amd", "property": "electronic permittivity and Born charges", "method": {"name": "HSE06 perturbation theory, with the ions held, on the structure from r²SCAN", "program": "dft", "known_error": "In our tests of HSE06 on 19 crystals without moments, the electronic permittivity was typically 2% from the measured one, and at worst 35% too low."}, "notes": ["The indices and the reflectance, at normal incidence, hold well below the gap and above the vibrations, and the polarisability is by Clausius and Mossotti's relation. A single permittivity is a mean over directions, and the single index and the reflectance follow from the mean electronic permittivity. The principal indices are listed lowest first, and the birefringence is their spread.", "Tensors have x along a and y in the plane of a and b, and a Born tensor is that of the atom at its site's listed position, with a row for each direction of the field.", "The structure's stability wasn't tested in HSE06.", "The values leave out spin–orbit coupling.", "The remaining notes are on the crystal's structure and ground state.", "The gap in r²SCAN is typically 20 to 30% too narrow, by our tests."], "values": {"electronic_permittivity": 3.54, "refractive_index": 1.88, "principal_refractive_indices": [1.863, 1.863, 1.916], "birefringence": 0.053, "reflectance_below_the_gap": 0.094, "electronic_polarisability_Å3_per_formula_unit": 7.08, "electronic_permittivity_tensor": [[3.47, 0, 0], [0, 3.47, 0], [0, 0, 3.67]], "born_charges_e": [{"site": "Hf", "mean": 5.05, "tensor": [[5.23, 0, 0], [0, 5.23, 0], [0, 0, 4.69]]}, {"site": "Si", "mean": 3.53, "tensor": [[3.17, 0, 0], [0, 3.17, 0], [0, 0, 4.23]]}, {"site": "O", "mean": -2.14, "tensor": [[-1.17, 0, 0], [0, -3.03, -0.33], [0, -0.19, -2.23]]}]}, "measured": ["Measured on HfSiO4 (phase not stated): electronic permittivity 3.8."], "structure": {"origin_choice": 2, "cell": {"a": 6.582, "c": 5.971}, "sites": [["Hf", "4a", 0, 0.75, 0.125], ["Si", "4b", 0, 0.25, 0.375], ["O", "16h", 0, 0.0654, 0.1949]], "relaxed_in": "r²SCAN", "starting_structure": "a measured one from the Crystallography Open Database"}, "ground_state": {"method": "r²SCAN", "program": "dft", "energy_above_hull_meV_per_atom": 0, "magnetic_order": "none"}, "run_times": {"this_property": ["HSE06 single point (12 atoms, 3×3×3 k-mesh): 11 s on 16 vCPUs (AMD EPYC).", "HSE06 DFPT permittivity and Born charges with their ground state (12 atoms, 3×3×3 k-mesh): 61 s on 16 vCPUs (Intel Xeon).", "Together these used 19 vCPU-minutes."]}}